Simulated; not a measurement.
{"film": "amorphous InGaZnO₄", "defect": "two H in an oxygen vacancy", "series": "Pairs of H in oxygen vacancies in amorphous InGaZnO₄, from site to site", "method": "Plane-wave PAW DFT in our DFT code, at the one k-point (¼, ¼, ¼) and at the film's own fixed lattice. r²SCAN found the structures, with the middle of a smooth cutoff at 330 eV in the searches and then at 540 eV. HSE06, DD-PBE0 and HISS are single points at those structures, at 510 eV. DD-PBE0 has 1/ε∞ = 0.276 of exact exchange, by the film's calculated ε∞, and HISS is a double range-separated hybrid. An even number of electrons was relaxed without spin, and then tested for a lower magnetic state in r²SCAN, but in the hybrids only at saddles with a narrow gap. \"HSE06, relaxed\" is no single point, but has each structure converged again in HSE06. At each charge DFT relaxed starting structures about the site, and for a full shell that stayed there a learned potential proposed more. The lowest form at the site was taken, which needn't be the lowest in the cell. Where hops were searched, it then settled, step by step, into any lower minimum that it reaches with its electrons kept, either over less than 0.2 eV or, if that minimum is no hop away, by a way no higher than its lowest hop. Values are for the settled form unless they say otherwise. At charge 0 only forms with both H on metals were searched, and others may lie lower. At +2, which was searched less widely, the pair is H₂, or one H on metal with a hydroxyl near it. A formation energy has the Fermi level at the conduction edge, counts O from ½O₂ and H from ½H₂ at rest, and has Kumagai and Oba's correction for a charge's images. A level (q/q′) is the Fermi level at which those charges tie. Levels are counted from the same method's conduction edge in the perfect cell, with its atoms at rest, so a negative one is in the gap and a positive one in the band. That edge is at Γ, from a 2×2×2 mesh. Electrons that spread over more than a quarter of the atoms are the band's, and give no value. Atoms' shares and charges, lengths and harmonic wavenumbers are r²SCAN's. A free energy adds the ideal gas and three modes for each atom that comes or goes, and no other change in the film's vibrations or edges. To see whether the glass itself had relaxed, each full shell's form was undone, with any missing O put back in the best of up to 25 holes. A form one hop away wasn't, and may include such a gain. It's the end of one of the lowest few hops, and others may end lower. In, Ga and Zn count as bonded to O within 2.65, 2.35 and 2.5 Å, and to H within 2.45, 2.2 and 2.25. A bond to O is broken or made if it passes that by 0.15 Å on both sides. Coordinates are in Å from the O, the vacant site, the H or the middle of two H.", "film's_making": "The film is modelled by 8 cubic, periodic and stoichiometric cells of 168 atoms, with no surface and no hydrogen of their own. A learned potential cooled each from a melt, at 10 K/ps from 1,900 to 700 K, at no pressure. r²SCAN relaxed the cells to zero pressure, though a cube keeps a shear stress of about 1 GPa, and aged them: it put a vacancy (neutral, and +2) or a proton at each O, or a hydride beside each metal atom, relaxed, undid that and relaxed again, and kept any form that was over 0.04 eV lower with no O–O or metal–metal bond. A wider search can still find lower ones. A sputtered or ALD film isn't made so, and its structure may differ.", "known_errors": "At 34 sites r²SCAN's search was repeated with twice the effort and another seed. Of their 60 forms, 49 kept their energy within 0.05 eV. Seven came out lower, by up to 0.4 eV (about 30% of r²SCAN's gap), and four higher, by up to 0.75. Forms in five compositions were relaxed again in cells eight times as large, in r²SCAN at the lower cutoff and with no new search. Some bare vacancies then gave their electrons to the band, and fell by 0.4 to 1.5 eV (30% of r²SCAN's gap or more), so the small cell can hold forms that a film wouldn't. They were all three neutral ones whose filled level lay within 0.3 eV of the conduction edge, three of 13 from there to 0.7, and seven of nine at +1 within 0.6, but none of 13 deeper forms. With electrons kept at the defect, 39 levels moved by 0.05 eV (root mean square; 4% of that gap), and 81 formation energies by 0.06, but 20 others, in which more than five atoms move over 0.5 Å, by 0.18 (15%). At the same structures, 16 r²SCAN levels differed in VASP by 0.04 eV, and 40 formation energies by 0.07 (root mean squares; 3 and 5% of the gap). From each method's conduction edge, 29 levels lay on average 0.57 eV higher in r²SCAN than in the RPA with G₀W₀'s edge, and 0.40 higher in HSE06 (19 and 14% of G₀W₀'s gap). DD-PBE0's and HISS's differed from the RPA's by 2 and 5% of it (root mean squares), though their gaps are 17% wider.", "lab_check": "We found no measured thermodynamic level or formation energy of this defect in an amorphous film, so those and their trends with composition are unchecked. HSE06's gap of amorphous InGaZnO₄ is 21% under measured ones, and DD-PBE0's and HISS's are 8 to 9% over.", "cell": {"atoms": "In24 Ga24 Zn24 O96", "side_Å": 12.92, "film's_density_g/cm³": 5.84}, "site": "cell 3, site 110 (In2Zn), an O that was chosen at random, apart from its cell's others", "that_O_in_the_perfect_film": {"its_metals_(and_how_many_O_each_has)": "Zn at 1.96 Å (4 O), In at 2.03 Å (5 O), In at 2.08 Å (5 O)", "Bader_charge_e": -1.25, "electron's_potential_energy_over_the_mean_at_O_eV": 0.21, "atoms_within_3.5_Å_xyz": "O 0.00 0.00 0.00; Zn 1.16 1.38 -0.76; In -0.83 -1.47 -1.12; In -0.83 -0.33 1.88; O -1.24 -2.43 0.86; O -0.27 2.35 -1.80; O 1.23 2.69 0.63; O -0.13 -0.74 -3.07; O -0.18 1.47 2.94; O 2.35 0.05 2.34; O -1.87 2.63 0.94; Ga -0.21 2.88 1.75; O -2.85 0.11 2.00"}, "cell's_gap_eV": {"r²SCAN": 1.26, "HSE06": 2.38, "DD-PBE0": 3.33, "HISS": 3.27, "HSE06, relaxed": 2.4}, "calculated_static_permittivity_in_the_correction": 13.1, "charges": [{"charge": "+2", "starting_structures": "31", "hydrogen_is": "one H on metal and a hydroxyl", "hydrogen": [{"nearest_O_Å": 2.653, "its_metals": "In at 1.85 Å (4 O), In at 1.97 Å (4 O)", "other_H_Å": 3.366, "Bader_charge_e": -0.4}, {"nearest_O_Å": 1.013, "next_O_Å": 1.51, "between_those_O_Å": 2.52, "nearest_O's_metals": "Ga at 1.89 Å (5 O), In at 2.09 Å (5 O)", "other_H_Å": 3.366, "Bader_charge_e": 0.64}], "from_the_chosen_site_Å": 1.62, "film's_change": {"furthest_move": "O by 0.86 Å", "move_over_0.5_Å": "3 O, 1 Zn and 2 In", "bonds_broken": "3 In–O and 1 Ga–O", "bonds_made": "1 Ga–O and 1 Zn–O"}, "atoms_within_3.5_Å_xyz": "H -1.02 1.25 0.49; H 1.02 -1.25 -0.49; In -1.58 -0.02 -0.73; O -0.38 -1.72 -0.81; O 1.95 -0.94 -0.21; O -2.25 -0.98 1.21; In -0.76 -2.49 1.18; O -0.82 0.61 -2.68; In -1.74 1.01 2.30; O 0.98 -2.01 2.21; O 1.57 1.48 2.61; Ga 2.69 -1.74 1.33", "H's_wavenumbers_cm⁻¹": [2734, 1356, 1227, 1074, 1054, 530], "formation_energy_eV": {"r²SCAN": 1.88, "HSE06": 1.97, "DD-PBE0": 2.77, "HISS": 2.79}, "of_which_the_images'_correction_in_r²SCAN_eV": 0.36, "to_add_for_a_free_energy_eV": {"note": "Those two gases can't be in equilibrium together. In H₂, water sets a far lower potential for O, which wasn't calculated."}}, {"charge": "+1", "starting_structures": "2, of which 1 trapped their charge elsewhere in the film and 1 gave electrons to the conduction band", "no_form": "r²SCAN found none here, and the hybrids weren't tried."}, {"charge": "0", "starting_structures": "39", "hydrogen_is": "two H on metals", "hydrogen": [{"nearest_O_Å": 2.647, "its_metals": "In at 1.89 Å (4 O), In at 1.98 Å (5 O)", "other_H_Å": 2.847, "Bader_charge_e": -0.44}, {"nearest_O_Å": 2.808, "its_metals": "In at 1.75 Å (4 O), In at 2.45 Å (4 O)", "other_H_Å": 2.847, "Bader_charge_e": -0.37}], "from_the_chosen_site_Å": 1.03, "film's_change": {"furthest_move": "O by 1.39 Å", "move_over_0.5_Å": "2 O and 2 Zn", "bonds_broken": "1 In–O", "bonds_made": "2 In–O, 1 Ga–O and 2 Zn–O"}, "H's_wavenumbers_cm⁻¹": [1658, 1245, 1063, 685, 631, 434], "formation_energy_eV": {"r²SCAN": 3.71, "HSE06": 3.67, "DD-PBE0": 3.64, "HISS": 3.75, "HSE06, relaxed": 3.68}, "a_lower_form_one_hop_away": {"hop": "from two H on metals to H₂", "barrier_in_r²SCAN_eV": 1.27, "formation_energy_eV": {"r²SCAN": 3.6, "HSE06": 3.52, "DD-PBE0": 3.54, "HISS": 3.74}}, "to_add_for_a_free_energy_eV": {"for its H, against 0.05 bar of H₂": {"100 °C": 0.58}, "note": "Those two gases can't be in equilibrium together. In H₂, water sets a far lower potential for O, which wasn't calculated."}}], "level_(+2/0)_from_the_conduction_edge_eV": {"r²SCAN": 0.91, "HSE06": 0.85, "DD-PBE0": 0.44, "HISS": 0.48}, "that_level_with_the_lower_forms_one_hop_away_eV": {"r²SCAN": 0.86, "HSE06": 0.77, "DD-PBE0": 0.38, "HISS": 0.47}, "stable_charge_at_the_conduction_edge,_before_any_hop": {"r²SCAN": "+2", "HSE06": "+2", "DD-PBE0": "+2", "HISS": "+2"}, "those_methods_agree_on_it": true, "formation_energy_of_this_site's_vacancy_with_no_H,_before_any_settling_elsewhere,_by_charge_eV": {"+2": {"r²SCAN": 3.07, "HSE06": 3.19, "DD-PBE0": 4.01, "HISS": 4.13, "HSE06, relaxed": 3.21}, "0": {"r²SCAN": 3.22, "HSE06": 3.01, "DD-PBE0": 3.05, "HISS": 3.36, "HSE06, relaxed": 3.03}}, "energy_of_filling_it_from_H₂,_for_each_H,_with_electrons_at_the_conduction_edge_eV": {"from charge 0 to 0": {"r²SCAN": 0.24, "HSE06": 0.33, "DD-PBE0": 0.3, "HISS": 0.2, "HSE06, relaxed": 0.32}, "from charge +2 to 0": {"r²SCAN": 0.32, "HSE06": 0.24, "DD-PBE0": -0.19, "HISS": -0.19, "HSE06, relaxed": 0.23}}, "notes": ["At charge +2, relaxing in HSE06 led to another structure, with a move of 0.5 Å, so that has no value."], "note_on_the_runs": "A run of rough relaxations has up to four, with the time of all and the steps of the longest.", "run_times": ["rough r²SCAN relaxations of a search, in our DFT code, 11 runs (168 to 169 atoms): 67 to 522 s each on 4 vCPUs (AMD EPYC).", "relaxations with a learned potential, and not DFT, 2 runs (169 atoms): 6 s each on one shared H100.", "rough r²SCAN relaxations of a search, in our DFT code, 24 runs (168 to 169 atoms): 58 to 858 s each on 8 vCPUs (AMD EPYC).", "r²SCAN relaxation and single point, in our DFT code, 3 runs (168 to 169 atoms): 182 to 260 s each on 8 vCPUs (AMD EPYC).", "single points in HSE06, DD-PBE0, HISS, with the search for lower states, in our DFT code, 3 runs (168 to 169 atoms): 38 to 51 s each on one H200.", "HSE06 relaxation and single point, in our DFT code, 2 runs (168 to 169 atoms): 22 to 26 s each on one H200.", "r²SCAN force constants by finite differences, in our DFT code, 3 runs (168 to 169 atoms): 258 to 583 s each on 8 vCPUs (AMD EPYC).", "HSE06 relaxation and single point, in our DFT code (169 atoms): 28 s on one H100.", "the molecule O₂ in each method, in our DFT code (2 atoms): 231 s on 8 vCPUs (AMD EPYC).", "the molecule H₂ in each method, in our DFT code (2 atoms): 114 s on 8 vCPUs (AMD EPYC).", "single points in r²SCAN, HSE06, DD-PBE0, HISS, with the search for lower states, in our DFT code (168 atoms): 125 s on one H200.", "single points in HSE06, with the search for lower states, in our DFT code (168 atoms): 37 s on one H200."]}